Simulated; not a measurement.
{"formula": "Sc4Ag3Ga2", "space_group": "C2/m", "property": "relaxed structure and formation energy", "method": {"name": "r²SCAN", "program": "dft", "known_error": "On alloys and other crystals with few anions or none in our tests, it missed measured formation enthalpies by 0.05 eV per atom and volumes by 1.5% on average. Its competing phases and elements may have used any of our builds. Put on one zero, their energies agreed within 0.13 meV per atom in nine of ten, but about one magnetic run in fifty ended in another state."}, "notes": ["A learned potential took the relaxation's first steps, and DFT finished it. No distortion of lower symmetry was looked for, except any that an order of spins or orbitals brings, so the crystal may be unstable against one.", "The hull is built from a list of measured and predicted phases of these elements, in the same method. Most of those were relaxed by a learned potential and then loosely by DFT, which in a few left the potential's cell as it was.", "In our tests the cohesive energies of 22 transition metals missed by 0.4 eV per atom on average, and a compound carries its elements' errors in proportion.", "The states at the Fermi level are averaged over about 0.1 eV.", "A label such as Sc1 counts that element's sites, in the structure's order.", "The formation energy is relative to hcp Sc (ferromagnetic in r²SCAN, unlike the real metal; the moments lower that metal by about 40 meV per Sc atom), fcc Ag and α-Ga.", "Our list of phases has no other structure of this formula, so none was compared.", "r²SCAN can give a metal moments that are too large, or that the real one lacks, and can choose the wrong order."], "structure": {"cell": {"a": 8.258, "b": 4.752, "c": 8.802, "beta": 90.45}, "sites": [["Sc", "4i", 0.0014, 0, 0.3268], ["Sc", "4i", 0.3339, 0, 0.1149], ["Ag", "2a", 0, 0, 0], ["Ag", "4i", 0.3336, 0, 0.4585], ["Ga", "4i", 0.3317, 0, 0.7746]], "relaxed_in": "r²SCAN", "before_relaxation": {"source": "a calculated one from the Alexandria database", "space_group": "C2/m", "cell": {"a": 8.287, "b": 4.746, "c": 8.911, "beta": 90.75}, "sites": [["Sc", "4i", 0.0026, 0, 0.3252], ["Sc", "4i", 0.3345, 0, 0.1119], ["Ag", "2a", 0, 0, 0], ["Ag", "4i", 0.334, 0, 0.4455], ["Ga", "4i", 0.3305, 0, 0.7694]]}}, "values": {"formation_energy_eV_per_atom": -0.369, "energy_above_hull_meV_per_atom": 107, "cohesive_energy_eV_per_atom": 3.75, "band_gap_eV": 0.0, "states_at_fermi_level_per_eV_per_atom": 0.66, "unenhanced_sommerfeld_coefficient_mJ_per_K2_per_mol_of_atoms": 1.57, "density_g_per_cm3": 6.18, "volume_Å3_per_atom": 19.19, "magnetic_order": "antiferromagnetic", "kind_of_order_is_decided_in_this_method": true, "net_moment_μB_per_formula_unit": 0.0, "dimensions_of_bonding": 3, "is_polar": false, "nearest_neighbours_Å": {"Ag–Ga": 2.78, "Sc–Ag": 2.88, "Sc–Ga": 2.89}, "neighbours": {"Sc1": "7 Ag at 2.88 to 3.36 Å, 3 Ga at 2.89 Å and 4 Sc (1 at 3.05, 2 at 3.32 and 1 at 3.33 Å)", "Sc2": "4 Ga (2 at 2.91, 1 at 2.92 and 1 at 2.99 Å), 4 Ag (3 at 2.93 and 1 at 3.02 Å) and 6 Sc at 3.32 to 3.42 Å", "Ag1": "8 Sc (2 at 2.88 and 6 at 2.93 Å) and 6 Ga at 3.39 Å", "Ag2": "1 Ga at 2.78 Å, 3 Ag (1 at 2.84 and 2 at 2.85 Å) and 7 Sc at 2.97 to 3.36 Å", "Ga": "7 Ag (1 at 2.78 and 6 at 3.39 to 3.46 Å) and 7 Sc at 2.89 to 2.99 Å"}, "lowest_mixture_of_other_formulas": [{"formula": "ScAg2", "space_group": "I4/mmm", "share_of_atoms": 0.5, "formation_energy_eV_per_atom": -0.292, "structure_is_from": "the Materials Project"}, {"formula": "Sc3Ga2", "space_group": "I4/mcm", "share_of_atoms": 0.278, "formation_energy_eV_per_atom": -0.643, "structure_is_from": "the Materials Project"}, {"formula": "ScGa", "space_group": "Cmcm", "share_of_atoms": 0.222, "formation_energy_eV_per_atom": -0.683, "structure_is_from": "the Materials Project"}], "energy_above_that_mixture_meV_per_atom": 107}, "notes_on_the_results": {"notes": ["The crystal's structure is within 0.1 Å of space group P-3m1."]}, "run_times": {"relaxation_and_ground_state": ["The learned potential PET-MAD, first guess at the structure, which DFT may not use (9 atoms): 17 s on 4 vCPUs (AMD EPYC).", "r²SCAN single point, 4 runs (9 atoms): from 8 s (180 k-points, light settings) to 58 s (180 k-points, spin-polarised, light settings) on 4 vCPUs (Intel Xeon), summing to 2.0 min.", "r²SCAN single point, 9 runs (spin-polarised): from 8 s (9 atoms, 240 k-points, light settings) to 37 s (18 atoms, 270 k-points) on 16 vCPUs, summing to 3.1 min.", "r²SCAN relaxation, 5 runs: from 20 s (18 atoms, 108 k-points, spin-polarised, 5 steps) to 46 s (9 atoms, 256 k-points, spin-polarised, 7 steps) on 16 vCPUs, summing to 2.5 min.", "r²SCAN single point with band energies (18 atoms, 270 k-points, bands at 192 k-points, spin-polarised): 1.7 min on 16 vCPUs (Intel Xeon).", "Together these used 2.1 vCPU-hours."]}}